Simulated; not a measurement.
{"formula": "CsCuInBr6", "space_group": "P1", "property": "relaxed structure and formation energy", "method": {"name": "r²SCAN+rVV10", "program": "dft"}, "notes": ["The hull is built from a list of measured and predicted phases of these elements, in the same method. Most of those were relaxed by a learned potential and then loosely by DFT, which in a few left the potential's cell as it was.", "In our tests the cohesive energies of 22 transition metals missed by 0.4 eV per atom on average, and a compound carries its elements' errors in proportion.", "A label such as Br1 counts that element's sites, in the structure's order.", "The formation energy is relative to bcc Cs, fcc Cu, fcc In and solid Br₂.", "Our list of phases has no other structure of this formula, so none was compared.", "Its gap is called direct or indirect in the zone of the magnetic cell, which is twice as large as the crystal's primitive cell and folds its bands.", "Without a U, the gap in r²SCAN+rVV10 of a compound with moments on an open d shell can be several times too narrow.", "r²SCAN+rVV10 can choose the wrong magnetic order, or give one to a crystal that really has none."], "caution": "Some of these results are doubtful; see the notes after them.", "values": {"formation_energy_eV_per_atom": -1.03, "energy_above_hull_meV_per_atom": 57, "cohesive_energy_eV_per_atom": 2.86, "band_gap_eV": 0.81, "gap_is_direct": false, "least_direct_gap_eV": 0.84, "density_g_per_cm3": 4.62, "volume_Å3_per_atom": 31.56, "magnetic_order": "antiferromagnetic", "kind_of_order_is_decided_in_this_method": true, "net_moment_μB_per_formula_unit": 0.0, "dimensions_of_bonding": 3, "is_polar": true, "nearest_neighbours_Å": {"Cu–Br": 2.44, "In–Br": 2.57, "Cs–Br": 3.6}, "neighbours": {"Cs": "11 Br at 3.60 to 4.21 Å and 1 Cu at 3.78 Å [1 more Br at 4.56 Å]", "Cu": "5 Br at 2.44 to 2.56 Å [CuBr₅ square pyramid]", "In": "6 Br at 2.57 to 2.77 Å [InBr₆ octahedron, angles 79 to 98°]", "Br1, Br2, Br5 and Br6": "1 Cu at 2.44 to 2.56 Å, 1 In at 2.66 to 2.74 Å (Cu–Br–In 91 to 151°) and 2 Cs at 3.60 to 4.21 Å", "Br3": "1 Cu at 2.44 Å, 1 In at 2.77 Å (Cu–Br–In 91°) and 1 Cs at 3.79 Å", "Br4": "1 In at 2.57 Å and 2 Cs at 3.66 and 3.75 Å"}, "shortest_distances_of_other_pairs_Å": {"Cu–In": 3.74}, "lowest_mixture_of_other_formulas": [{"formula": "Cs3In2Br9", "space_group": "P6_3/mmc", "share_of_atoms": 0.518, "formation_energy_eV_per_atom": -1.537, "structure_is_from": "Alexandria"}, {"formula": "CuBr2", "space_group": "C2/m", "share_of_atoms": 0.333, "formation_energy_eV_per_atom": -0.422, "structure_is_from": "the Materials Project"}, {"formula": "InBr3", "space_group": "C2/m", "share_of_atoms": 0.148, "formation_energy_eV_per_atom": -1.007, "structure_is_from": "the Materials Project"}], "energy_above_that_mixture_meV_per_atom": 57}, "structure": {"cell": {"a": 6.59, "b": 6.556, "c": 6.962, "alpha": 93.75, "beta": 101.86, "gamma": 103.61}, "sites": [["Cs", "1a", 0, 0, 0], ["Cu", "1a", 0.1261, 0.7155, 0.5671], ["In", "1a", 0.5346, 0.4421, 0.4583], ["Br", "1a", 0.1939, 0.5466, 0.2527], ["Br", "1a", 0.3153, 0.1001, 0.6021], ["Br", "1a", 0.444, 0.6505, 0.7767], ["Br", "1a", 0.5793, 0.227, 0.1551], ["Br", "1a", 0.7996, 0.8157, 0.4186], ["Br", "1a", 0.9014, 0.4322, 0.7094]], "relaxed_in": "r²SCAN+rVV10", "before_relaxation": {"source": "a calculated one from the Alexandria database", "space_group": "P1", "cell": {"a": 6.781, "b": 6.924, "c": 8.032, "alpha": 92.2, "beta": 96.7, "gamma": 112.25}, "sites": [["Cs", "1a", 0, 0, 0], ["Cu", "1a", 0.2343, 0.6699, 0.5347], ["In", "1a", 0.604, 0.3508, 0.4899], ["Br", "1a", 0.2925, 0.4502, 0.309], ["Br", "1a", 0.341, 0.034, 0.6653], ["Br", "1a", 0.5283, 0.6238, 0.7173], ["Br", "1a", 0.575, 0.0805, 0.2447], ["Br", "1a", 0.9162, 0.6855, 0.3623], ["Br", "1a", 0.9451, 0.3936, 0.7126]]}}, "notes_on_the_results": {"notes": ["DFT reaches this structure both by itself and after a learned potential has taken the relaxation's first steps. No distortion of lower symmetry was looked for, except any that an order of spins or orbitals brings, so the crystal may be unstable against one.", "The crystal's relaxation moved far from the starting structure.", "Through its 5 Br, Cu shares edges with 2 In, and a corner with 1 In. Through its 6 Br, In shares edges with 2 Cu, and a corner with 1 Cu. That count leaves out Cs."], "on_the_method": {"known_error": "On compounds with a large volume per atom in our tests, it missed measured formation enthalpies by 0.06 eV per atom and volumes by 1.7% on average. Its competing phases and elements may have used any of our builds. Put on one zero, their energies agreed within 0.13 meV per atom in nine of ten, but about one magnetic run in fifty ended in another state."}}, "run_times": {"relaxation_and_ground_state": ["The learned potential PET-MAD, first guess at the structure, which DFT may not use (9 atoms): 18 s on 4 vCPUs (AMD EPYC).", "r²SCAN+rVV10 single point, 25 runs (spin-polarised): from 9 s (18 atoms, 40 k-points, light settings) to 38 s (9 atoms, 96 k-points, light settings) on 16 vCPUs, summing to 7.2 min.", "r²SCAN+rVV10 single point (9 atoms, 75 k-points, light settings): 18 s on 4 vCPUs (Intel Xeon).", "r²SCAN+rVV10 relaxation, 5 runs (9 atoms, spin-polarised): from 9 s (36 k-points, 6 steps) to 67 s (60 k-points, 13 steps) on 16 vCPUs, summing to 3.0 min.", "r²SCAN+rVV10 single point with band energies, 3 runs (18 atoms, 72 k-points, spin-polarised): from 54 s (bands at 15 k-points) to 1.8 min (bands at 145 k-points) on 16 vCPUs (Intel Xeon), summing to 4.4 min.", "Together these used 3.9 vCPU-hours."]}}